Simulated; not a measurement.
{"material": "amorphous SiO₂/largely crystalline HfO₂ with an oxide layer of 50% Lu and 50% Mg", "family": "dipole layers between amorphous silica and largely crystalline hafnia", "design": {"dopant": "Mg", "codopant": "Lu", "share": 50}, "added_cations_1e14_per_cm2": {"Lu": 3.63, "Mg": 3.63}, "method": "Learned potentials made this structure. NEP89 quenched the two films, and PET-MAD relaxed them, and then, with every mass set to 25 u, melted the middle of the stack at 5000 K, held it at 3200 K for 4.5 ps, cooled it to 1400 K in 9 ps and then to 100 K, and relaxed it. r²SCAN at 500 eV (PAW, Γ point, dipole correction) then relaxed it for up to 12 steps, towards 0.12 eV/Å. Atoms tagged 0 stayed where the potentials put them, and those tagged 2 moved as one body. The undoped stacks' and crystalline oxides' values were calculated beforehand in the DFT code, with the same PAW files. A threshold shift is the vacuum step of a blank, which is the same stack with a layer of HfO₂, less this stack's.", "check_against_measurements": "This method missed its check: for six elements, differences between mean shifts were 0.32 V off, where 0.25 was allowed and predicting no change gives 0.44. That supports a large change's direction, and not its size. The other quantities are unchecked. No measured shift was compared for Lu.", "limits": "There is no silicon channel, gate metal or fixed charge, and the layer was put at the interface by hand. The potentials have no explicit long-range electrostatics. PET-MAD's energies favour large dipoles more than r²SCAN's do, so it probably exaggerates differences between layers. The slab's free faces can set its gap. The melt's height is fixed by an assumed volume for each oxide, which the added thickness mostly repeats.", "note": "This is one small glass. Its step scatters from glass to glass by 0.6 to 1.2 V, depending on the layer, so only the mean of many is a prediction. A state's shares are as the DFT code divides it among the atoms, and another division would give other shares.", "zero_of_the_shifts": "The blank only adds HfO₂ to HfO₂, which should shift nothing, yet its vacuum step lies 0.26 ± 0.05 V from that of the stack with no layer, for an unknown cause. So the zero of these shifts is unsure by about that much, and those from the blank were mostly more negative than the measured ones.", "threshold_shift_of_all_cells_V": {"mean": -0.289, "standard_error": 0.077, "cells": 128, "mean_from_the_stack_with_no_layer": -0.025}, "r2SCAN": {"vacuum_step_hafnia_less_silica_eV": -1.713, "slab_gap_eV": 3.525, "highest_filled_state_shares": {"Si": 0.01, "O": 0.87, "Hf": 0.0, "Mg": 0.03, "Lu": 0.09}, "lowest_empty_state_shares": {"Si": 0.03, "O": 0.48, "Hf": 0.43, "Mg": 0.03, "Lu": 0.03}, "threshold_shift_V": -0.262, "largest_force_left_eV_per_angstrom": 0.085, "dopants": {"Lu": {"effective_coordination_number": 4.7, "oxygen_bond_angstrom": 2.181, "share_of_its_oxygens_on_Si": 0.44, "share_of_its_oxygens_on_Hf": 0.61}, "Mg": {"effective_coordination_number": 4.54, "oxygen_bond_angstrom": 2.049, "share_of_its_oxygens_on_Si": 0.29, "share_of_its_oxygens_on_Hf": 0.71}}, "Si_O_Si_bridges": 41, "oxygens_on_one_Si": 14, "O_O_bonds": 0}, "structure_from_the_learned_potentials": {"cell_angstrom": [10.5, 10.5, 29.0], "elements": "Si Si O O O Si O Si Si O O Si O O Si O O O O O O Si O O Si Si Si Si O O O Si O O O O Si O Si O O O O O Si O O O Si O O Si O Si O O Si O O O Si O Si O O O O O Si O Si O O O O Hf O Hf O Hf O O Hf O Hf Hf O O Hf O O O Hf O Hf O Hf O O O Hf O Hf O Hf Hf O Hf O O O O O O O O O O O O Hf O O O O Hf Hf O O Hf O O O Hf Hf Hf O Hf O O Hf O O O O Mg O Lu Lu Mg O O O Mg O Lu O Mg Lu O O O", "tags": "011011000100011110110110101111011001110111111100100100111010000011000100212111112222122221121212211111221112212111212121221212121222212221112211111111111111111111", "positions_angstrom": [[5.265, 9.789, 6.432], [7.461, 5.816, 9.506], [7.459, 7.734, 14.823], [4.364, 3.748, 6.837], [8.515, 5.226, 10.612], [9.272, 3.234, 14.043], [2.082, 4.79, 7.488], [4.171, 7.804, 8.446], [0.012, 1.104, 7.159], [2.785, 2.53, 15.068], [4.382, 6.175, 8.165], [0.307, 8.926, 6.168], [2.952, 1.602, 7.642], [7.24, 2.238, 10.563], [9.55, 9.178, 11.304], [1.828, 7.38, 13.133], [4.278, 6.543, 12.191], [5.263, 8.869, 7.81], [9.752, 2.744, 10.705], [8.909, 0.193, 11.287], [6.665, 4.502, 8.958], [3.351, 6.77, 13.497], [1.82, 2.938, 9.365], [0.81, 10.486, 6.271], [1.443, 9.019, 12.908], [8.231, 9.89, 6.405], [0.639, 6.496, 16.64], [5.196, 7.504, 11.162], [1.76, 1.447, 12.662], [9.126, 8.168, 12.552], [0.596, 0.721, 8.657], [4.569, 2.979, 12.286], [0.445, 3.276, 13.959], [3.448, 6.298, 5.796], [4.139, 8.991, 5.506], [5.775, 8.707, 12.002], [2.913, 0.642, 11.819], [5.123, 3.762, 10.984], [2.056, 1.378, 8.975], [4.139, 7.789, 14.554], [9.24, 8.329, 9.978], [3.447, 10.307, 17.75], [6.389, 6.734, 10.321], [4.333, 1.392, 11.962], [9.922, 4.36, 10.512], [5.594, 3.092, 13.507], [1.498, 8.148, 5.377], [10.365, 4.466, 8.964], [8.605, 1.809, 11.348], [6.758, 9.815, 5.746], [2.825, 8.132, 7.587], [6.148, 3.225, 9.847], [8.307, 6.558, 8.257], [2.994, 7.885, 5.98], [4.115, 7.995, 10.028], [2.657, 0.548, 10.217], [1.982, 2.727, 13.666], [8.932, 0.849, 6.796], [0.094, 7.437, 17.874], [9.318, 9.075, 5.478], [3.603, 5.219, 7.057], [0.397, 2.699, 7.049], [4.455, 2.186, 7.444], [5.073, 0.924, 6.607], [3.1, 3.59, 12.762], [0.321, 5.039, 11.64], [5.297, 2.321, 8.843], [10.45, 8.149, 7.586], [1.056, 3.74, 8.157], [2.898, 9.701, 12.596], [9.045, 8.014, 8.416], [8.076, 9.159, 7.838], [2.075, 5.76, 23.564], [4.142, 7.734, 17.871], [9.07, 5.76, 23.56], [8.975, 8.719, 18.29], [7.238, 9.836, 18.129], [4.005, 6.19, 19.553], [0.784, 5.109, 17.538], [7.3, 0.695, 19.543], [9.064, 2.95, 23.62], [2.069, 0.509, 23.57], [0.322, 1.801, 23.198], [0.326, 0.548, 21.614], [8.907, 9.092, 14.527], [9.077, 9.639, 22.1], [9.075, 0.511, 23.571], [0.321, 3.274, 21.811], [3.823, 7.05, 23.196], [5.594, 5.47, 15.779], [7.64, 7.204, 17.709], [5.572, 8.2, 23.623], [7.448, 5.916, 19.424], [5.568, 0.509, 23.556], [2.148, 8.763, 18.211], [7.33, 0.542, 21.613], [2.073, 4.387, 22.092], [7.25, 4.628, 17.827], [1.967, 4.664, 19.941], [5.807, 1.962, 19.131], [5.519, 3.595, 17.923], [5.425, 10.023, 19.974], [9.068, 4.385, 22.094], [7.308, 5.796, 21.614], [0.228, 6.023, 19.561], [3.816, 0.867, 19.446], [0.476, 9.441, 14.112], [5.566, 4.389, 22.096], [2.075, 2.952, 23.62], [9.189, 4.702, 19.936], [2.073, 8.202, 23.622], [2.139, 7.202, 19.516], [2.156, 9.924, 19.957], [0.438, 9.967, 18.092], [7.327, 8.52, 21.811], [2.059, 1.999, 19.836], [5.568, 5.758, 23.574], [9.112, 9.915, 20.011], [3.81, 0.54, 21.608], [5.544, 2.694, 16.174], [5.573, 9.631, 22.093], [5.565, 2.95, 23.62], [3.777, 5.015, 17.789], [3.824, 8.516, 21.803], [9.068, 7.227, 19.804], [3.818, 1.8, 23.19], [2.034, 3.467, 18.311], [3.82, 3.264, 21.795], [5.463, 4.621, 19.891], [7.322, 7.049, 23.198], [0.326, 8.52, 21.801], [0.327, 5.797, 21.609], [7.315, 3.27, 21.801], [0.381, 0.857, 19.515], [0.325, 7.053, 23.192], [2.074, 9.638, 22.094], [3.827, 5.793, 21.612], [4.012, 6.558, 16.216], [7.626, 10.455, 14.134], [0.705, 2.138, 17.714], [7.318, 1.803, 23.192], [9.078, 8.2, 23.623], [3.665, 2.405, 17.946], [8.717, 2.539, 15.4], [10.128, 6.509, 15.401], [6.488, 1.643, 14.632], [8.74, 4.779, 14.008], [7.679, 5.882, 15.9], [9.579, 1.237, 16.762], [3.946, 1.248, 16.179], [5.764, 7.116, 19.733], [8.955, 1.582, 18.767], [0.666, 9.244, 11.487], [4.464, 3.887, 14.874], [8.56, 2.306, 12.897], [10.09, 6.225, 13.138], [9.194, 9.64, 16.4], [5.752, 8.658, 18.542], [5.814, 9.152, 14.023], [3.161, 5.525, 14.55], [5.042, 0.292, 14.945], [2.041, 7.286, 16.445]]}, "structure_after_r2SCAN": {"cell_angstrom": [10.5, 10.5, 29.0], "elements": "Si Si O O O Si O Si Si O O Si O O Si O O O O O O Si O O Si Si Si Si O O O Si O O O O Si O Si O O O O O Si O O O Si O O Si O Si O O Si O O O Si O Si O O O O O Si O Si O O O O Hf O Hf O Hf O O Hf O Hf Hf O O Hf O O O Hf O Hf O Hf O O O Hf O Hf O Hf Hf O Hf O O O O O O O O O O O O Hf O O O O Hf Hf O O Hf O O O Hf Hf Hf O Hf O O Hf O O O O Mg O Lu Lu Mg O O O Mg O Lu O Mg Lu O O O", "tags": "011011000100011110110110101111011001110111111100100100111010000011000100212111112222122221121212211111221112212111212121221212121222212221112211111111111111111111", "positions_angstrom": [[5.265, 9.789, 6.432], [7.476, 5.808, 9.496], [7.49, 8.01, 14.824], [4.364, 3.748, 6.837], [8.528, 5.223, 10.605], [9.328, 3.387, 13.997], [2.082, 4.79, 7.488], [4.171, 7.804, 8.446], [0.012, 1.104, 7.159], [2.882, 2.645, 15.068], [4.382, 6.175, 8.165], [0.307, 8.926, 6.168], [2.952, 1.602, 7.642], [7.278, 2.248, 10.534], [9.611, 9.244, 11.274], [1.935, 7.466, 13.081], [4.395, 6.6, 12.165], [5.263, 8.869, 7.81], [9.82, 2.764, 10.672], [8.993, 0.265, 11.277], [6.665, 4.502, 8.958], [3.483, 6.912, 13.451], [1.823, 2.939, 9.36], [0.81, 10.486, 6.271], [1.531, 9.102, 12.856], [8.231, 9.89, 6.405], [0.763, 6.951, 16.602], [5.273, 7.574, 11.118], [1.833, 1.538, 12.668], [9.2, 8.275, 12.556], [0.596, 0.721, 8.657], [4.631, 3.065, 12.306], [0.503, 3.295, 14.026], [3.448, 6.298, 5.796], [4.139, 8.991, 5.506], [5.86, 8.801, 11.91], [2.982, 0.736, 11.817], [5.165, 3.792, 10.974], [2.056, 1.378, 8.975], [4.276, 7.989, 14.432], [9.274, 8.364, 9.974], [3.758, 10.717, 17.792], [6.436, 6.768, 10.289], [4.403, 1.469, 12.013], [9.945, 4.385, 10.512], [5.669, 3.23, 13.508], [1.498, 8.148, 5.377], [10.365, 4.466, 8.964], [8.654, 1.872, 11.322], [6.758, 9.815, 5.746], [2.825, 8.132, 7.587], [6.165, 3.224, 9.834], [8.307, 6.558, 8.257], [2.994, 7.885, 5.98], [4.133, 8.017, 10.024], [2.708, 0.607, 10.229], [2.067, 2.81, 13.678], [8.932, 0.849, 6.796], [0.304, 7.954, 17.826], [9.318, 9.075, 5.478], [3.603, 5.219, 7.057], [0.397, 2.699, 7.049], [4.455, 2.186, 7.444], [5.073, 0.924, 6.607], [3.158, 3.692, 12.766], [0.341, 5.075, 11.645], [5.297, 2.321, 8.843], [10.45, 8.149, 7.586], [1.056, 3.74, 8.157], [2.982, 9.789, 12.573], [9.045, 8.014, 8.416], [8.076, 9.159, 7.838], [2.257, 6.354, 23.524], [4.254, 8.145, 17.76], [9.253, 6.354, 23.521], [9.122, 9.187, 18.243], [7.365, 10.214, 18.145], [4.184, 6.686, 19.496], [0.922, 5.592, 17.529], [7.482, 1.177, 19.47], [9.246, 3.544, 23.58], [2.252, 1.103, 23.53], [0.504, 2.395, 23.158], [0.508, 1.142, 21.575], [9.021, 9.286, 14.511], [9.26, 10.233, 22.061], [9.258, 1.105, 23.532], [0.503, 3.868, 21.772], [4.005, 7.644, 23.156], [5.711, 5.709, 15.878], [7.986, 7.551, 17.619], [5.754, 8.794, 23.584], [7.624, 6.419, 19.359], [5.75, 1.103, 23.517], [2.321, 9.24, 18.158], [7.513, 1.136, 21.574], [2.256, 4.981, 22.053], [7.439, 5.038, 17.826], [2.157, 5.225, 19.923], [5.997, 2.468, 19.085], [5.676, 4.075, 17.826], [5.593, 10.576, 19.967], [9.25, 4.979, 22.055], [7.491, 6.39, 21.574], [0.401, 6.56, 19.526], [4.001, 1.416, 19.435], [0.594, 9.552, 14.069], [5.748, 4.983, 22.057], [2.257, 3.546, 23.581], [9.374, 5.241, 19.902], [2.255, 8.796, 23.582], [2.322, 7.749, 19.488], [2.292, 10.467, 19.889], [0.65, 10.483, 17.958], [7.509, 9.114, 21.772], [2.226, 2.533, 19.841], [5.75, 6.352, 23.535], [9.328, 10.466, 19.961], [3.993, 1.134, 21.569], [5.692, 2.998, 16.175], [5.756, 10.225, 22.053], [5.748, 3.544, 23.581], [3.874, 5.454, 17.774], [4.006, 9.11, 21.764], [9.248, 7.768, 19.788], [4.0, 2.394, 23.15], [2.207, 3.967, 18.325], [4.002, 3.858, 21.756], [5.628, 5.157, 19.834], [7.504, 7.643, 23.158], [0.508, 9.114, 21.762], [0.509, 6.391, 21.569], [7.498, 3.864, 21.762], [0.568, 1.348, 19.441], [0.508, 7.647, 23.152], [2.257, 10.232, 22.055], [4.009, 6.387, 21.572], [4.134, 6.894, 16.175], [7.793, 10.628, 13.966], [0.877, 2.647, 17.724], [7.5, 2.397, 23.152], [9.26, 8.794, 23.584], [3.819, 2.876, 17.932], [8.684, 2.682, 15.314], [10.204, 6.9, 15.388], [6.706, 1.869, 14.679], [8.912, 4.964, 14.042], [7.832, 6.189, 15.906], [9.906, 1.591, 16.626], [4.175, 1.54, 16.19], [5.94, 7.658, 19.584], [9.086, 1.971, 18.536], [0.736, 9.284, 11.442], [4.602, 4.125, 14.854], [8.606, 2.509, 12.829], [10.224, 6.384, 13.096], [9.312, 10.02, 16.331], [5.709, 9.276, 18.473], [5.946, 9.4, 13.915], [3.308, 5.715, 14.56], [5.284, 0.497, 15.032], [2.182, 7.676, 16.323]]}, "run_times": ["melt and quench of 2 cells with the learned potential PET-MAD, 64 runs (162 atoms): 2,270 to 4,951 s each on 4 vCPUs (AMD EPYC, Intel Xeon).", "r²SCAN relaxation, 128 runs (162 atoms): 87 to 965 s each on 16 vCPUs (AMD EPYC, Intel Xeon).", "HSE06 single point, 4 runs (162 atoms): 624 to 1,263 s each on 16 vCPUs (AMD EPYC, Intel Xeon)."]}